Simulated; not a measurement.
{"formula": "Ag3SbS4", "space_group": "Pmn2_1", "property": "Raman spectrum", "method": {"name": "harmonic modes at Γ, from force constants, Born charges and Raman tensors by perturbation theory in r²SCAN, with Placzek's formula for a powder's areas at 532 nm and 300 K, off resonance", "program": "The DFT code, with our own scripts for the modes, their symmetries and their areas", "known_error": "In our tests on 40 insulators, half of 110 measured Raman lines were met within 1.4%, and nine in ten within 7%."}, "notes": ["Strongest means of largest area. Widths aren't calculated, and a narrow line may stand taller.", "Only a few kinds of bond are examined in naming a mode's motion, so it may also stretch others.", "Stability away from Γ wasn't calculated.", "The values leave out spin–orbit coupling.", "The remaining notes are on the crystal's structure and ground state.", "r²SCAN puts Cu's and Ag's filled d levels too high, so such a compound's gap is typically 0.6 to 1.1 eV too narrow, and can close."], "caution": "Some of these results are doubtful; see the notes after them.", "values": {"lines_allowed_by_symmetry": 45, "strongest_line_cm-1": null, "strongest_line_percent_of_area": null, "strongest_line_efficiency_1e-9_per_cm_per_sr": null, "total_efficiency_1e-9_per_cm_per_sr": null, "lines": [{"frequency_cm-1": 25, "symmetry": "A2", "area_percent_of_strongest": null, "kinetic_energy_and_motion": "Ag 85%"}, {"frequency_cm-1": 26, "symmetry": "B1", "area_percent_of_strongest": null, "kinetic_energy_and_motion": "Ag 87%"}, {"frequency_cm-1": 29, "symmetry": "A1", "area_percent_of_strongest": null, "kinetic_energy_and_motion": "Ag 84%"}, {"frequency_cm-1": 29, "symmetry": "A2", "area_percent_of_strongest": null, "kinetic_energy_and_motion": "Ag 75%, S 15%"}, {"frequency_cm-1": 34, "symmetry": "B2", "area_percent_of_strongest": null, "kinetic_energy_and_motion": "Ag 89%"}, {"frequency_cm-1": 38, "symmetry": "A1", "area_percent_of_strongest": null, "kinetic_energy_and_motion": "Ag 87%"}, {"frequency_cm-1": 42, "symmetry": "A2", "area_percent_of_strongest": null, "kinetic_energy_and_motion": "Ag 91%"}, {"frequency_cm-1": 43, "symmetry": "B1", "area_percent_of_strongest": null, "kinetic_energy_and_motion": "Ag 89%"}, {"frequency_cm-1": 53, "symmetry": "B2", "area_percent_of_strongest": null, "kinetic_energy_and_motion": "Ag 65%, Sb 23%"}, {"frequency_cm-1": 57, "symmetry": "B2", "area_percent_of_strongest": null, "kinetic_energy_and_motion": "Ag 82%"}, {"frequency_cm-1": 58, "symmetry": "A1", "area_percent_of_strongest": null, "kinetic_energy_and_motion": "Ag 74%, Sb 20%"}, {"frequency_cm-1": 58, "symmetry": "A2", "area_percent_of_strongest": null, "kinetic_energy_and_motion": "Ag 75%, Sb 15%"}, {"frequency_cm-1": 60, "symmetry": "B1", "area_percent_of_strongest": null, "kinetic_energy_and_motion": "Ag 74%, Sb 19%"}, {"frequency_cm-1": 62, "symmetry": "A1", "area_percent_of_strongest": null, "kinetic_energy_and_motion": "Ag 68%, Sb 24%"}, {"frequency_cm-1": 81, "symmetry": "B2", "area_percent_of_strongest": null, "kinetic_energy_and_motion": "Ag 99%"}, {"frequency_cm-1": 99, "symmetry": "B1", "area_percent_of_strongest": null, "kinetic_energy_and_motion": "Ag 62%, Sb 26%"}, {"frequency_cm-1": 99, "symmetry": "A2", "area_percent_of_strongest": null, "kinetic_energy_and_motion": "Sb 46%, Ag 37%, S 17%"}, {"frequency_cm-1": 99, "symmetry": "B2", "area_percent_of_strongest": null, "kinetic_energy_and_motion": "Ag 45%, Sb 38%, S 17%"}, {"frequency_cm-1": 107, "symmetry": "A1", "area_percent_of_strongest": null, "kinetic_energy_and_motion": "Ag 47%, Sb 39%"}, {"frequency_cm-1": 118, "symmetry": "A1", "area_percent_of_strongest": null, "kinetic_energy_and_motion": "Ag 52%, Sb 37%"}, {"frequency_cm-1": 120, "symmetry": "B2", "area_percent_of_strongest": null, "kinetic_energy_and_motion": "Sb 49%, Ag 35%, S 16%"}, {"frequency_cm-1": 177, "symmetry": "A2", "area_percent_of_strongest": null, "kinetic_energy_and_motion": "S 86%; stretches Ag–S"}, {"frequency_cm-1": 187, "symmetry": "A1", "area_percent_of_strongest": null, "kinetic_energy_and_motion": "S 88%; stretches Ag–S"}, {"frequency_cm-1": 192, "symmetry": "B1", "area_percent_of_strongest": null, "kinetic_energy_and_motion": "S 83%; stretches Ag–S"}, {"frequency_cm-1": 193, "symmetry": "A2", "area_percent_of_strongest": null, "kinetic_energy_and_motion": "S 92%; stretches Ag–S"}, {"frequency_cm-1": 197, "symmetry": "B2", "area_percent_of_strongest": null, "kinetic_energy_and_motion": "S 82%; stretches Ag–S"}, {"frequency_cm-1": 204, "symmetry": "B1", "area_percent_of_strongest": null, "kinetic_energy_and_motion": "S 88%; stretches Ag–S"}, {"frequency_cm-1": 207, "symmetry": "A1", "area_percent_of_strongest": null, "kinetic_energy_and_motion": "S 84%; stretches Ag–S"}, {"frequency_cm-1": 209, "symmetry": "B2", "area_percent_of_strongest": null, "kinetic_energy_and_motion": "S 90%; stretches Ag–S"}, {"frequency_cm-1": 215, "symmetry": "B1", "area_percent_of_strongest": null, "kinetic_energy_and_motion": "S 100%; stretches Ag–S"}, {"frequency_cm-1": 220, "symmetry": "B2", "area_percent_of_strongest": null, "kinetic_energy_and_motion": "S 93%; stretches Ag–S"}, {"frequency_cm-1": 222, "symmetry": "A1", "area_percent_of_strongest": null, "kinetic_energy_and_motion": "S 96%; stretches Ag–S"}, {"frequency_cm-1": 225, "symmetry": "A2", "area_percent_of_strongest": null, "kinetic_energy_and_motion": "S 91%; stretches Ag–S"}, {"frequency_cm-1": 232, "symmetry": "A1", "area_percent_of_strongest": null, "kinetic_energy_and_motion": "S 90%; stretches Ag–S"}, {"frequency_cm-1": 238, "symmetry": "B2", "area_percent_of_strongest": null, "kinetic_energy_and_motion": "S 95%; stretches Ag–S"}, {"frequency_cm-1": 239, "symmetry": "A2", "area_percent_of_strongest": null, "kinetic_energy_and_motion": "S 91%; stretches Ag–S"}, {"frequency_cm-1": 241, "symmetry": "B1", "area_percent_of_strongest": null, "kinetic_energy_and_motion": "S 88%; stretches Ag–S"}, {"frequency_cm-1": 327, "symmetry": "B2", "area_percent_of_strongest": null, "kinetic_energy_and_motion": "S 100%; stretches Sb–S"}, {"frequency_cm-1": 329, "symmetry": "A1", "area_percent_of_strongest": null, "kinetic_energy_and_motion": "S 100%; stretches Sb–S"}, {"frequency_cm-1": 335, "symmetry": "B1", "area_percent_of_strongest": null, "kinetic_energy_and_motion": "S 77%, Sb 23%; stretches Sb–S"}, {"frequency_cm-1": 342, "symmetry": "A2", "area_percent_of_strongest": null, "kinetic_energy_and_motion": "S 76%, Sb 24%; stretches Sb–S"}, {"frequency_cm-1": 344, "symmetry": "A1", "area_percent_of_strongest": null, "kinetic_energy_and_motion": "S 77%, Sb 23%; stretches Sb–S"}, {"frequency_cm-1": 349, "symmetry": "A1", "area_percent_of_strongest": null, "kinetic_energy_and_motion": "S 79%, Sb 21%; stretches Sb–S"}, {"frequency_cm-1": 349, "symmetry": "B2", "area_percent_of_strongest": null, "kinetic_energy_and_motion": "S 77%, Sb 23%; stretches Sb–S"}, {"frequency_cm-1": 353, "symmetry": "B2", "area_percent_of_strongest": null, "kinetic_energy_and_motion": "S 76%, Sb 24%; stretches Sb–S"}], "optical_modes_by_where_symmetry_allows_them": {"Raman": "10A2", "Raman and infrared": "13A1 + 9B1 + 13B2"}, "mean_electronic_permittivity": 7.95}, "structure": {"cell": {"a": 8.063, "b": 7.106, "c": 6.762}, "sites": [["Ag", "2a", 0, 0.1532, 0], ["Ag", "4b", 0.2424, 0.3209, 0.4792], ["Sb", "2a", 0, 0.8233, 0.4928], ["S", "2a", 0, 0.1339, 0.6206], ["S", "2a", 0, 0.8206, 0.1428], ["S", "4b", 0.2404, 0.6618, 0.6065]], "relaxed_in": "r²SCAN", "starting_structure": "a calculated one from the Open Quantum Materials Database"}, "ground_state": {"method": "r²SCAN", "program": "dft", "energy_above_hull_meV_per_atom": 9, "magnetic_order": "none"}, "notes_on_the_results": {"notes": ["In r²SCAN the least direct gap is only 0.52 eV, under our limit of 0.7 eV, below which a response of third order depends strongly on the gap, and may not be converged. So the lines' areas are unsettled, and nothing that rests on them counts as a value.", "Its lines under 50 cm⁻¹ aren't counted among the strongest, in the shares or in the efficiencies. They lie close to the laser's own line, and their areas go nearly as the inverse square of an unsure frequency. As calculated, and in percent of the strongest line above 50 cm⁻¹, those areas are 1 at 25, under 1 at 26, 6 at 29, 1 at 29, 1 at 34, 2 at 38, under 1 at 42 and under 1 at 43 cm⁻¹.", "By the unsettled areas, the line of largest area above 50 cm⁻¹, at 329 cm⁻¹ and of symmetry A1, has an efficiency of 77055 × 10⁻⁹ per cm and steradian, and 70% of the area of all the transverse lines above 50 cm⁻¹. Together, they have 110557 × 10⁻⁹ per cm and steradian.", "In the vibration at 329 cm⁻¹, with the largest move of an atom taken as 0.1 Å, the first-order changes of length include +0.09 to +0.10 Å for Sb–S (2.37 to 2.38 Å long) and −0.04 to −0.03 Å for Ag–S (2.53 to 2.57 Å long, and changing most at 2.56).", "For the three strongest lines above 50 cm⁻¹ by the unsettled areas, the sites with at least 15% of the kinetic energy are: S3 (47%), S1 (27%) and S2 (26%) in the A1 line at 329 cm⁻¹; S3 (66%) and S1 (18%) in the A1 line at 207 cm⁻¹; S3 (45%) and S1 (44%) in the B2 line at 209 cm⁻¹. An element's sites are numbered in the structure's order.", "With a least direct gap of only 0.52 eV in r²SCAN, the Raman strengths are rough, and in our test a gap of 1.2 eV gave ZnO the wrong strongest line. They grow fast as a gap narrows, so any error in the gap shows in them, and a laser of 2.33 eV that is near the real gap, or above it, gives other strengths, by resonance.", "Polar modes are given at their transverse frequencies, with only the Raman area that is scattered within about 15 cm⁻¹ of those. Their longitudinal and oblique waves scatter at other frequencies, up to 364 cm⁻¹, and are left out of the lines, the total and the shares."]}, "run_times": {"this_property": ["r²SCAN DFPT Γ-point phonons, permittivity and Born charges with their ground state (16 atoms, 96 k-points, further k-points of its own for the field's response): 21 min on 4 vCPUs (Intel Xeon Platinum 8375C).", "r²SCAN DFPT Raman tensors and χ⁽²⁾ with their ground state (16 atoms, 48 k-points, 252-point k-mesh for the density and further k-points of its own for the field's response): 42 min on 16 vCPUs (Intel Xeon).", "Together these used 13 vCPU-hours."]}}